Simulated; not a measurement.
{"formula": "EuCO2Cl", "space_group": "C2/m", "property": "Bader charges", "method": {"name": "r²SCAN, with Bader's analysis of the density", "program": "our DFT code", "known_error": "In our tests on over 100 crystals, our DFT code's and VASP's mean charges of an element differed by 0.01 e in the median, and by about 0.3 e at most, in perchlorates, where our DFT code's match a calculation with all the electrons."}, "notes": ["A Bader charge is not an oxidation state: in a salt it's usually smaller, and in an alloy it also counts how the atoms share the space.", "Our own script averages the atoms' charges, and gives any maximum of the density on a bond between two like atoms of a non-metal or metalloid to those atoms.", "The remaining notes are on the crystal's structure and ground state.", "r²SCAN can make the volume of a compound of divalent Eu 5% too small.", "r²SCAN puts europium's filled 4f states too high, so the real gap may be much wider than r²SCAN's.", "r²SCAN can choose the wrong magnetic order, or give one to a crystal that really has none."], "caution": "The crystal's structure or ground state is in some doubt; see the notes after the results.", "values": {"mean_charges_e": {"Eu": 1.74, "C": 1.66, "O": -1.3, "Cl": -0.8}, "mean_basin_volumes_Å3": {"Eu": 18.3, "C": 4.8, "O": 13.4, "Cl": 27.8}}, "structure": {"cell": {"a": 5.947, "b": 5.815, "c": 9.023, "beta": 95.07}, "sites": [["Eu", "4i", 0.1981, 0, 0.2716], ["C", "4g", 0, 0.3706, 0], ["O", "8j", 0.0555, 0.2688, 0.8841], ["Cl", "4i", 0.2643, 0, 0.6073]], "relaxed_in": "r²SCAN", "starting_structure": "a calculated one, made by putting other elements into a structure from the Materials Project or the Crystallography Open Database and relaxing it with the learned potential PET-OMat"}, "ground_state": {"method": "r²SCAN", "program": "our DFT code", "energy_above_hull_meV_per_atom": 48, "magnetic_order": "ferromagnetic", "kind_of_order_is_decided_in_this_method": false}, "notes_on_the_results": {"notes": ["The remaining notes are on the crystal's structure and ground state.", "Going by its formulas, the lowest mixture of competing phases holds more trivalent Eu than the crystal does. r²SCAN binds that ion too weakly, and so puts the crystal too low against that mixture.", "The magnetic order is undecided, since the lowest states are too close to rank with confidence."]}, "run_times": {"this_property": ["Our DFT code, r²SCAN single point with Bader charges (10 atoms, 256 k-points, spin-polarised): 37 s on 16 vCPUs (Intel Xeon)."]}}